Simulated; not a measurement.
{"material": "amorphous In₃₄Zn₃₄Ga₃₂ oxide", "family": "amorphous oxide semiconductors", "design": {"base": "Zn", "second": "Ga", "second_percent": 32, "third": "In", "third_percent": 34, "fourth": null, "fourth_percent": 0}, "nominal_atomic_percent": {"Ga": 13.73, "In": 14.59, "O": 57.08, "Zn": 14.59}, "method": "One cell of this glass, which learned potentials quenched from the melt and DFT then relaxed. One cell's values scatter about the glass's. Springs kept the hot anions from pairing. So fast a quench leaves more disorder than a real glass has, and the composition may really crystallise or unmix. VASP then calculated the cells in r²SCAN+rVV10 at one k-point, without spin. A cell counts as relaxed if no force is over 0.15 eV/Å. A learned potential proposes how the ions follow a strain or a field, and directions in which it slides are pinned. That can leave one cell's modulus a fifth too high. The moduli are Voigt's averages, an upper bound. Neighbours are counted within 1.32 times the cation's usual distance to its three nearest anions, and their means are over the cations. The mean bond length averages each kind of bond's median. The formation energy is from the elements' crystals and molecules, whose runs had their own cutoff and k-meshes, with no correction. The electrons' responses are plain r²SCAN's. ε∞ is from our DFT code, by perturbation theory on a 3×3×3 mesh, with the cells as VASP had relaxed them. The ions' part of κ is VASP's, with Born charges from a finite field at one k-point. The spectrum is VASP's, of independent electrons on a 3×3×3 mesh, with the empty bands raised by HSE06's shift. Tauc's line is fitted where α is 30,000 to 200,000 per cm, and no gap is given where it ends well below the cells' lowest transitions. The index is at 633 nm, from our DFT code's ε∞, with that spectrum's dispersion.", "check_against_measurements": {"summary": "Against measurements on dense films and bulk glasses of oxides and oxynitrides, this method's mean error, and its root-mean-square error in a change, were: density 1% low and 5% (45 cases); Young's modulus 18% low and 21% (29 cases); index 1% high and 3% (34 cases); dielectric constant κ 3% low and 37% (76 cases); Tauc gap 13% low and 23% (31 cases, and 1 with no value). Over amorphous materials of all sorts, they were 1% high and 2% for 50 bond lengths, and 1% high and 13% for 53 coordination numbers. No formation energy or thermal conductivity was compared. Those cases had ε∞ from VASP's finite field at one k-point, so the index and κ with our DFT code's ε∞ haven't been compared with measurements.", "properties": {"density": {"bar": "met", "least_change_taken_as_resolved": "12%"}, "Young's modulus": {"bar": "missed, with an error in a change of 21% (23% among films), against a bar of 11% and 64% for predicting no change", "least_change_taken_as_resolved": "26%"}, "refractive index": {"bar": "missed, with an error in a change of 4.1% among films, against a bar of 3.5% and 19% for predicting no change", "least_change_taken_as_resolved": "7%"}, "dielectric constant κ": {"bar": "missed, with an error in a change of 37% (45% among films), against a bar of 15% and 90% for predicting no change", "least_change_taken_as_resolved": "57%"}, "mean bond length": {"bar": "missed, with an error in a change of 2.7% among films, against a bar of 2% and 22% for predicting no change", "least_change_taken_as_resolved": "4%"}, "mean coordination number": {"bar": "missed, with an error in a change of 13% (15% among films), against a bar of 10% and 69% for predicting no change", "least_change_taken_as_resolved": "17%"}}}, "atoms_in_the_cell": {"Ga": 14, "In": 14, "O": 56, "Zn": 14}, "density_g_per_cm3": 5.888, "youngs_modulus_gpa": 82.206, "mean_coordination": 4.738, "mean_bond_length_angstrom": 2.021, "formation_energy_ev_per_atom": -1.773, "static_dielectric_constant": 14.23, "refractive_index": 2.082, "bulk_modulus_gpa": 101.016, "shear_modulus_gpa": 30.126, "electronic_dielectric_constant": 4.107, "hse06_gap_between_levels_at_gamma_ev": 2.27, "failures": [], "structure_from_the_learned_potential": {"cubic_cell_side_angstrom": 10.777, "positions_angstrom": {"Ga": [[3.521, 4.31, 4.006], [1.417, 5.558, 9.666], [4.655, 0.998, 7.67], [4.511, 7.962, 10.238], [4.567, 0.357, 10.758], [8.815, 2.898, 6.396], [9.175, 9.189, 8.786], [7.909, 6.429, 7.754], [4.803, 5.087, 9.728], [9.829, 0.982, 3.549], [1.226, 8.192, 7.36], [7.805, 4.153, 9.904], [9.422, 6.557, 4.826], [1.341, 7.076, 4.22]], "In": [[5.698, 2.963, 1.568], [5.648, 3.605, 6.813], [4.234, 6.638, 6.642], [4.469, 0.475, 3.218], [2.293, 4.961, 1.517], [6.929, 6.229, 1.432], [2.019, 1.666, 5.818], [7.054, 10.01, 1.137], [9.683, 7.316, 0.181], [10.307, 10.437, 0.669], [9.557, 3.742, 1.439], [10.644, 2.357, 9.013], [7.258, 0.189, 6.253], [4.203, 7.834, 2.917]], "O": [[10.551, 8.573, 1.734], [10.689, 8.932, 9.92], [8.824, 2.729, 10.496], [0.84, 6.303, 0.505], [0.564, 0.611, 2.303], [4.027, 2.213, 6.471], [1.288, 1.652, 7.676], [0.012, 5.695, 3.921], [6.48, 7.198, 6.888], [3.853, 3.706, 2.262], [1.224, 6.554, 8.183], [0.865, 3.48, 1.302], [3.726, 0.764, 9.21], [4.284, 7.906, 8.412], [3.447, 0.816, 1.38], [8.747, 10.696, 2.426], [2.149, 7.305, 5.898], [4.574, 4.978, 7.931], [10.441, 3.67, 6.154], [5.403, 6.178, 2.749], [6.169, 1.168, 0.489], [8.637, 5.393, 0.393], [7.786, 6.703, 4.052], [6.016, 3.887, 10.466], [5.254, 10.293, 6.699], [3.01, 0.122, 4.633], [5.478, 9.562, 2.595], [7.626, 9.912, 7.99], [7.31, 4.133, 2.408], [5.48, 9.535, 10.389], [5.812, 1.967, 3.446], [7.955, 8.056, 1.431], [0.121, 4.383, 9.112], [9.619, 2.83, 3.303], [0.818, 0.956, 10.291], [7.35, 3.847, 5.577], [5.676, 6.536, 10.479], [8.509, 10.469, 10.333], [8.473, 7.465, 9.175], [4.772, 4.903, 5.22], [7.587, 4.666, 8.203], [9.353, 6.299, 6.613], [8.005, 9.444, 4.969], [10.335, 9.007, 7.319], [6.347, 1.783, 7.842], [2.662, 5.904, 3.36], [2.162, 8.475, 3.217], [8.448, 1.463, 5.143], [3.048, 4.964, 10.321], [2.091, 3.233, 4.461], [10.419, 8.13, 4.467], [2.301, 9.672, 7.365], [8.96, 1.863, 7.907], [3.363, 7.872, 0.861], [4.692, 8.054, 5.036], [0.196, 0.337, 4.892]], "Zn": [[1.425, 10.196, 3.606], [9.894, 9.65, 5.634], [7.665, 1.132, 9.285], [1.546, 8.101, 1.261], [6.479, 5.254, 4.177], [1.864, 0.157, 8.758], [1.732, 1.738, 1.179], [6.68, 8.054, 5.085], [5.975, 8.859, 8.036], [10.765, 5.185, 7.319], [0.271, 3.839, 4.313], [9.009, 8.765, 3.067], [3.591, 9.463, 5.924], [7.544, 2.729, 3.881]]}}, "structure_relaxed_by_dft": {"cubic_cell_side_angstrom": 10.742, "positions_angstrom": {"Ga": [[3.521, 4.278, 4.001], [1.388, 5.514, 9.653], [4.617, 1.001, 7.623], [4.487, 7.92, 10.189], [4.566, 0.347, 10.711], [8.805, 2.902, 6.389], [9.139, 9.177, 8.781], [7.887, 6.404, 7.721], [4.78, 5.048, 9.69], [9.787, 0.993, 3.549], [1.217, 8.16, 7.348], [7.796, 4.128, 9.864], [9.379, 6.527, 4.793], [1.326, 7.057, 4.194]], "In": [[5.688, 2.943, 1.554], [5.648, 3.608, 6.796], [4.199, 6.609, 6.611], [4.468, 0.475, 3.243], [2.307, 4.956, 1.529], [6.902, 6.206, 1.428], [1.975, 1.675, 5.819], [7.038, 9.974, 1.131], [9.65, 7.294, 0.194], [10.28, 10.413, 0.691], [9.568, 3.762, 1.426], [10.6, 2.333, 9.017], [7.232, 0.209, 6.239], [4.181, 7.813, 2.901]], "O": [[10.498, 8.554, 1.755], [10.703, 8.893, 9.905], [8.806, 2.696, 10.487], [0.819, 6.265, 0.533], [0.564, 0.628, 2.315], [4.003, 2.229, 6.421], [1.294, 1.662, 7.692], [10.72, 5.674, 3.822], [6.448, 7.167, 6.858], [3.847, 3.669, 2.253], [1.245, 6.511, 8.159], [0.887, 3.473, 1.289], [3.706, 0.767, 9.178], [4.234, 7.886, 8.365], [3.474, 0.818, 1.389], [8.705, 10.679, 2.41], [2.134, 7.267, 5.88], [4.533, 4.957, 7.896], [10.455, 3.637, 6.12], [5.355, 6.154, 2.716], [6.193, 1.162, 0.439], [8.619, 5.374, 0.385], [7.746, 6.712, 4.007], [6.001, 3.846, 10.415], [5.232, 10.262, 6.647], [2.991, 0.14, 4.622], [5.47, 9.529, 2.589], [7.584, 9.881, 7.962], [7.267, 4.148, 2.398], [5.478, 9.484, 10.345], [5.832, 1.948, 3.426], [7.921, 8.032, 1.418], [0.062, 4.367, 9.097], [9.576, 2.84, 3.274], [0.826, 0.946, 10.291], [7.351, 3.857, 5.553], [5.667, 6.502, 10.431], [8.505, 10.418, 10.289], [8.453, 7.435, 9.151], [4.768, 4.888, 5.211], [7.556, 4.625, 8.152], [9.335, 6.256, 6.582], [7.983, 9.426, 4.947], [10.295, 8.993, 7.317], [6.318, 1.78, 7.803], [2.658, 5.883, 3.373], [2.16, 8.462, 3.2], [8.439, 1.462, 5.127], [3.031, 4.923, 10.297], [2.081, 3.204, 4.429], [10.396, 8.104, 4.486], [2.281, 9.656, 7.334], [8.924, 1.839, 7.891], [3.339, 7.829, 0.851], [4.662, 8.019, 5.009], [0.203, 0.362, 4.904]], "Zn": [[1.417, 10.171, 3.605], [9.861, 9.639, 5.632], [7.602, 1.141, 9.289], [1.524, 8.083, 1.249], [6.448, 5.244, 4.151], [1.842, 0.136, 8.762], [1.763, 1.742, 1.2], [6.638, 8.048, 5.058], [5.942, 8.829, 8.005], [0.026, 5.154, 7.281], [0.28, 3.833, 4.262], [8.949, 8.736, 3.085], [3.562, 9.428, 5.885], [7.541, 2.744, 3.864]]}}, "run_times": ["r²SCAN response to a field in our DFT code, 4 runs (98 to 100 atoms): 26 to 28 s each on one H100."]}